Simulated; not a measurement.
{"material": "amorphous Zr₇₁Ta₂₉ oxide", "nominal_atomic_percent": {"O": 68.2, "Ta": 9.22, "Zr": 22.58}, "how_its_cells_were_made": "The learned potential PET-MAD-S 1.6 cooled 6 melts of about 101 atoms (starting temperature 4200 to 4500 K) at 92 to 98 K/ps, with its pressure corrected to DFT's, to 45% of their starting temperature, and then to 300 K in a few ps. VASP, in r²SCAN+rVV10 without spin, then relaxed each glass's atoms and volume at 0 K. Springs kept the hot anions from pairing. So fast a quench leaves more disorder than a real glass has, and the composition may really crystallise or unmix.", "cell": "Number 6 of 6. One cell's values scatter about the glass's.", "atoms_in_the_cell": {"O": 69, "Ta": 10, "Zr": 22}, "structure": {"method": "A learned potential's quench, last relaxed in r²SCAN+rVV10 by our DFT code.", "cubic_cell_side_angstrom": 10.913, "positions_angstrom": {"O": [[2.36, 5.64, 4.11], [9.14, 8.98, 9.43], [3.4, 3.35, 0.49], [7.25, 3.67, 2.04], [1.44, 3.72, 5.81], [5.24, 5.39, 8.21], [8.2, 3.92, 8.52], [7.84, 0.03, 3.33], [5.7, 9.29, 3.87], [4.34, 4.07, 3.13], [7.19, 7.76, 10.62], [0.41, 10.39, 9.82], [10.4, 9.76, 6.89], [2.2, 10.15, 5.1], [1.25, 1.54, 0.35], [10.69, 4.87, 3.6], [1.74, 8.91, 7.74], [5.19, 8.11, 8.96], [6.66, 9.16, 6.87], [0.45, 1.23, 5.02], [1.76, 5.57, 1.37], [4.28, 3.97, 5.7], [4.84, 8.04, 1.28], [10.37, 8.46, 3.44], [2.88, 8.77, 10.12], [10.63, 4.62, 7.88], [7.88, 0.7, 5.97], [7.57, 7.19, 8.02], [9.59, 9.54, 0.98], [10.22, 7.27, 7.56], [2.87, 0.22, 7.92], [5.29, 10.58, 8.88], [4.06, 8.56, 6.85], [1.7, 2.86, 3.04], [8.0, 5.78, 0.95], [4.73, 6.62, 5.36], [10.22, 3.86, 0.7], [3.18, 3.07, 8.41], [5.65, 2.64, 10.31], [2.8, 5.51, 9.57], [3.04, 7.94, 3.62], [9.2, 2.75, 3.33], [5.84, 1.5, 1.78], [3.37, 0.36, 10.55], [0.75, 1.65, 7.77], [6.37, 2.76, 4.44], [3.38, 1.88, 4.75], [0.76, 10.84, 2.33], [9.37, 5.76, 9.75], [8.31, 8.95, 4.73], [9.15, 3.12, 6.24], [3.37, 10.57, 2.27], [7.73, 8.05, 2.14], [5.32, 5.3, 0.34], [0.88, 7.44, 5.04], [8.05, 0.18, 8.6], [9.23, 6.22, 5.48], [6.21, 6.08, 2.93], [0.99, 3.59, 9.75], [7.05, 10.45, 10.8], [1.64, 8.27, 1.47], [8.64, 1.33, 1.05], [6.92, 5.44, 6.17], [0.39, 7.48, 10.04], [2.42, 6.09, 7.01], [10.21, 6.55, 1.71], [5.23, 0.26, 5.52], [6.07, 2.36, 7.34], [9.49, 2.03, 9.47]], "Ta": [[4.27, 8.99, 2.79], [8.85, 9.32, 2.73], [7.71, 1.8, 2.52], [6.35, 6.73, 1.14], [3.72, 9.43, 8.53], [6.9, 10.18, 5.35], [2.79, 3.86, 4.39], [5.18, 2.12, 5.7], [9.91, 3.93, 9.59], [10.91, 8.71, 8.55]], "Zr": [[4.48, 4.24, 9.49], [5.78, 5.09, 4.62], [9.16, 0.14, 10.33], [2.78, 7.47, 5.68], [8.07, 2.0, 7.62], [1.96, 0.64, 3.72], [2.16, 6.95, 10.82], [9.95, 8.01, 5.55], [1.73, 4.48, 7.8], [5.39, 0.71, 10.68], [7.0, 9.18, 9.02], [5.25, 3.49, 1.48], [8.7, 5.66, 7.36], [9.21, 7.34, 0.1], [1.17, 0.02, 6.66], [1.99, 1.6, 9.3], [10.52, 3.13, 4.9], [9.23, 4.71, 2.21], [1.47, 3.47, 1.02], [5.7, 7.0, 7.2], [1.7, 10.3, 0.7], [0.95, 6.86, 2.97]]}}, "density": {"method": "The volume that VASP's r²SCAN+rVV10 gave after the learned potential's quench.", "known_error": "It was 4% from the measured density (root mean square) in 45 oxide glasses and dense films.", "g_per_cm3": 6.29}, "thermal_conductivity": {"method": "Calculated by the harmonic theory of Allen and Feldman, in r²SCAN+rVV10 without spin, by our plane-wave PAW DFT code. That relaxed the cell's atoms again at its volume, to 0.003 eV/Å, and found its force constants by perturbation theory, at 500 eV and Γ. They were interpolated to 4×4×4 wavevectors, with the long-ranged forces of the Born charges. A mode's diffusivity sums its couplings to the others by the heat flux, and we gave that sum's delta function a Gaussian's standard deviation of 1.1 meV, which is four spacings of the lower half of the modes. The modes have Bose–Einstein statistics, and the structure is frozen at every temperature. Anharmonicity, the long free paths of sound waves, any electrons' heat and a film's interfaces are left out.", "known_error": "It usually reads low, and it failed its check on films. For about 55 bulk oxide glasses at room temperature, it gave a median 0.8 of the measured value, and 0.65 to 1.1 for eight in ten. About a quarter of those were measured as diffusivities, which we multiplied by our own heat capacities. For 19 oxide and nitride films the median was 0.8 too, but that range was 0.5 to 1.6, and it predicted the changes between one laboratory's films no better than assuming none. In–Zn and In–Ga–Zn oxides read 0.45 to 0.75, and no oxide of Hf or Zr could be checked. Other temperatures are nearly unchecked, and the cold values can be much lower still, as Si₃N₄'s was at 100 K.", "at_300_k_w_per_m_k": 0.932, "along_x_y_and_z_at_300_k_w_per_m_k": [0.871, 0.985, 0.94], "by_temperature_w_per_m_k": {"100 K": 0.46, "150 K": 0.644, "200 K": 0.774, "250 K": 0.866, "300 K": 0.932, "400 K": 1.01, "500 K": 1.06, "600 K": 1.09}}, "dielectric_response": {"method": "Perturbation theory in r²SCAN+rVV10 by our DFT code, on a shifted 2×2×2 mesh, with the ions' part from the harmonic modes at Γ. One soft mode can dominate that part in a cell.", "known_error": "These weren't themselves checked against measurements. In 356 oxide cells both constants were a median 2% above those of a method in VASP, whose static constant erred by about 25% against measured oxides. That one was 1.6 to 1.8 times too high for five of nine films with much La or Zr, and only 0.4 to 0.6 of the four highest measured constants, those of Nb₂O₅, SrTa₂O₆, LaLuO₃ and a bismuth borate.", "electronic_dielectric_constant": 4.57, "static_dielectric_constant": 23.8, "mean_born_charges_e": {"O": -2.54, "Ta": 5.96, "Zr": 5.27}}, "run_times": ["r²SCAN+rVV10 relaxation, perturbation theory with a field and Allen–Feldman sums in our DFT code (101 atoms): 637 s on 16 vCPUs (AMD EPYC)."]}